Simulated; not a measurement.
{"formula": "Y5Al", "space_group": "C2/m", "property": "magnetic moments under pressure", "method": {"name": "r²SCAN, from cells of slightly less and more volume with the shape and atoms relaxed, at 0 K", "program": "dft", "known_error": "In our tests of r²SCAN on three strongly magnetic metals, the net moment's fall with pressure was within 12% of the measured one in two of them, but three times too small in YFe₂, and in 29 crystals whose d ln m/d ln V was 1 or more, another meta-GGA found no magnetic order in half, and typically differed by a factor of two in the rest."}, "notes": ["The remaining notes are on the crystal's structure and ground state.", "r²SCAN can give a metal moments that are too large, or that the real one lacks, and can choose the wrong order."], "structure": {"cell": {"a": 12.465, "b": 3.75, "c": 8.417, "beta": 112.16}, "sites": [["Y", "2a", 0, 0, 0], ["Y", "4i", 0.3327, 0, 0.1976], ["Y", "4i", 0.3585, 0, 0.6362], ["Al", "2c", 0, 0, 0.5]], "relaxed_in": "r²SCAN", "starting_structure": "a calculated one from the Alexandria database"}, "values": {"log_moment_slope_with_log_volume": 0.45, "hydrostatic_bulk_modulus_GPa": 44.2}, "ground_state": {"method": "r²SCAN", "program": "dft", "energy_above_hull_meV_per_atom": 51, "magnetic_order": "antiferromagnetic"}, "notes_on_the_results": {"notes": ["With 2% less and more volume (steps of 0.02 in ln V), and the shape and atoms relaxed, in the same magnetic order, the pressure changes by +0.91 and −0.86 GPa, which is a bulk modulus of 44.2 GPa. Each 1% of volume changes a by 0.35%, b by 0.24% and c by 0.41%, and the angles too.", "The integral of the spin density's size, which is 0.43 μB per atom, changes by −0.94% when squeezed and by +0.87% when stretched, so d ln m/d ln V is 0.45."]}, "run_times": {"this_property": ["r²SCAN relaxation in a fixed cell, 7 runs (12 atoms, 240 k-points, spin-polarised): from 68 s (2 steps) to 2.8 min (4 steps) on 16 vCPUs, summing to 16 min."]}}